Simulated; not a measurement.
{"formula": "Ca6LaZn2", "space_group": "C2/m", "property": "relaxed structure and formation energy", "method": {"name": "r²SCAN", "program": "dft", "known_error": "On alloys and other crystals with few anions or none in our tests, it missed measured formation enthalpies by 0.05 eV per atom and volumes by 1.5% on average. Its competing phases and elements may have used any of our builds. Put on one zero, their energies agreed within 0.13 meV per atom in nine of ten, but about one magnetic run in fifty ended in another state."}, "notes": ["A learned potential took the relaxation's first steps, and DFT finished it. No distortion of lower symmetry was looked for, except any that an order of spins or orbitals brings, so the crystal may be unstable against one.", "The hull is built from a list of measured and predicted phases of these elements, in the same method. Most of those were relaxed by a learned potential and then loosely by DFT, which in a few left the potential's cell as it was.", "The states at the Fermi level are averaged over about 0.1 eV.", "A label such as Ca1 counts that element's sites, in the structure's order.", "The formation energy is relative to fcc Ca, double hcp La and hcp Zn.", "Our list of phases has no other structure of this formula, so none was compared.", "r²SCAN can give a metal moments that are too large, or that the real one lacks, and can choose the wrong order."], "caution": "Some of these results are doubtful; see the notes after them.", "structure": {"cell": {"a": 13.461, "b": 3.77, "c": 13.125, "beta": 111.4}, "sites": [["Ca", "4i", 0.0462, 0, 0.3118], ["Ca", "4i", 0.3059, 0, 0.1267], ["Ca", "4i", 0.3298, 0, 0.4066], ["La", "2a", 0, 0, 0], ["Zn", "4i", 0.3398, 0, 0.8006]], "relaxed_in": "r²SCAN", "before_relaxation": {"source": "a calculated one from the Alexandria database", "space_group": "C2/m", "cell": {"a": 13.387, "b": 3.777, "c": 13.006, "beta": 111.16}, "sites": [["Ca", "4i", 0.0419, 0, 0.3141], ["Ca", "4i", 0.308, 0, 0.1251], ["Ca", "4i", 0.3281, 0, 0.4086], ["La", "2a", 0, 0, 0], ["Zn", "4i", 0.3398, 0, 0.7977]]}}, "values": {"formation_energy_eV_per_atom": -0.08, "energy_above_hull_meV_per_atom": 63, "cohesive_energy_eV_per_atom": 2.23, "band_gap_eV": 0.0, "states_at_fermi_level_per_eV_per_atom": 0.89, "unenhanced_sommerfeld_coefficient_mJ_per_K2_per_mol_of_atoms": 2.1, "density_g_per_cm3": 2.73, "volume_Å3_per_atom": 34.45, "magnetic_order": "antiferromagnetic", "kind_of_order_is_decided_in_this_method": false, "net_moment_μB_per_formula_unit": 0.0, "dimensions_of_bonding": 3, "is_polar": false, "nearest_neighbours_Å": {"Ca–Zn": 3.11, "La–Zn": 3.31}, "neighbours": {"Ca1": "2 Zn at 3.12 Å (74° apart), 9 Ca at 3.56 to 4.03 Å and 1 La at 3.91 Å [anticuboctahedron]", "Ca2": "2 Zn at 3.11 Å (75° apart), 7 Ca (1 at 3.57, 2 at 3.64 and 4 at 3.77 Å) and 3 La (1 at 3.84 and 2 at 4.04 Å)", "Ca3": "2 Zn at 3.41 Å and 11 Ca at 3.56 to 4.34 Å", "La": "4 Zn at 3.31 Å, 2 La at 3.77 Å and 8 Ca (2 at 3.84, 2 at 3.91 and 4 at 4.04 Å)", "Zn": "6 Ca (2 at 3.11, 2 at 3.12 and 2 at 3.41 Å) and 2 La at 3.31 Å"}, "shortest_distances_of_other_pairs_Å": {"Zn–Zn": 3.77}, "lowest_mixture_of_other_formulas": [{"formula": "Ca", "share_of_atoms": 0.556}, {"formula": "CaLaZn2", "space_group": "Fm-3m", "share_of_atoms": 0.444, "formation_energy_eV_per_atom": -0.322, "structure_is_from": "the Materials Project"}], "energy_above_that_mixture_meV_per_atom": 63}, "notes_on_the_results": {"notes": ["The magnetic order is undecided, since the lowest states are too close to rank with confidence."]}, "run_times": {"relaxation_and_ground_state": ["The learned potential PET-MAD, first guess at the structure, which DFT may not use (9 atoms): 12 s on 4 vCPUs (AMD EPYC).", "r²SCAN single point, 2 runs (9 atoms): 20 s (135 k-points, light settings) and 42 s (36 k-points, spin-polarised) on 4 vCPUs (AMD EPYC).", "r²SCAN single point, 12 runs (spin-polarised): from 17 s (9 atoms, 120 k-points, light settings) to 1.7 min (36 atoms, 36 k-points, light settings) on 16 vCPUs (AMD EPYC), summing to 8.8 min.", "r²SCAN relaxation, 3 runs (spin-polarised): from 55 s (9 atoms, 144 k-points, 5 steps) to 2.2 min (18 atoms, 192 k-points, 4 steps) on 16 vCPUs (AMD EPYC), summing to 4.7 min.", "r²SCAN single point with band energies (18 atoms, 192 k-points, bands at 138 k-points, spin-polarised): 2.7 min on 16 vCPUs (AMD EPYC).", "Together these used 4.4 vCPU-hours."]}}